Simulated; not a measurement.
{"formula": "Mn4(C26H14O8N2)(N3)6·2H2O", "space_group": "P-1", "property": "a calculation that gave no result", "of": {"calculation": "magnetocrystalline anisotropy", "settings": {"functional": "r2SCAN", "self-consistent": false}}, "method": {"name": "magnetocrystalline anisotropy, for the crystal as relaxed in r²SCAN+rVV10", "program": "dft"}, "notes": ["The remaining notes are on the crystal's structure and ground state.", "r²SCAN makes azides too stable beside N₂. So an azide can seem stable though the real one would release energy by giving off N₂.", "Without a U, r²SCAN+rVV10 can turn an insulating salt or complex with moments into a metal.", "r²SCAN+rVV10 can give a metal moments that are too large, or that the real one lacks, and can choose the wrong order."], "caution": "The crystal's structure or ground state is in some doubt; see the notes after the results.", "structure": {"cell": {"a": 8.005, "b": 10.018, "c": 10.733, "alpha": 102.69, "beta": 97.82, "gamma": 104.32}, "sites": [["Mn", "1a", 0, 0, 0], ["Mn", "1e", 0.5, 0.5, 0], ["Mn", "2i", 0.1559, 0.6728, 0.8654], ["C", "2i", 0.0328, 0.8218, 0.421], ["C", "2i", 0.0643, 0.9601, 0.5021], ["C", "2i", 0.1171, 0.2134, 0.2719], ["C", "2i", 0.1563, 0.7488, 0.4279], ["C", "2i", 0.2285, 0.0183, 0.5879], ["C", "2i", 0.2655, 0.3731, 0.4953], ["C", "2i", 0.2701, 0.2723, 0.3849], ["C", "2i", 0.35, 0.944, 0.5888], ["C", "2i", 0.3849, 0.5144, 0.7269], ["C", "2i", 0.4002, 0.4146, 0.6053], ["C", "2i", 0.4138, 0.2182, 0.3816], ["C", "2i", 0.4527, 0.7411, 0.5085], ["C", "2i", 0.4589, 0.6436, 0.3958], ["O", "2i", -0.0129, 0.2619, 0.2764], ["O", "2i", 0.1293, 0.1131, 0.1819], ["O", "2i", 0.2406, 0.5444, 0.7234], ["O", "2i", 0.3914, 0.8489, 0.8722], ["O", "2i", 0.4879, 0.4411, 0.1764], ["N", "2i", 0.0894, 0.4974, 0.1525], ["N", "2i", 0.0947, 0.8229, 0.0295], ["N", "2i", 0.1794, 0.5375, 0.0841], ["N", "2i", 0.1987, 0.8461, 0.1294], ["N", "2i", 0.2615, 0.083, 0.9421], ["N", "2i", 0.2737, 0.5819, 0.0171], ["N", "2i", 0.2904, 0.1905, 0.9096], ["N", "2i", 0.2991, 0.8647, 0.2234], ["N", "2i", 0.3152, 0.8097, 0.5099], ["N", "2i", 0.3175, 0.296, 0.8769], ["H", "2i", 0.0879, 0.2324, 0.6503], ["H", "2i", 0.1321, 0.6417, 0.3674], ["H", "2i", 0.1548, 0.4167, 0.4974], ["H", "2i", 0.267, 0.1248, 0.6529], ["H", "2i", 0.3597, 0.6144, 0.3078], ["H", "2i", 0.361, 0.9393, 0.8946], ["H", "2i", 0.4175, 0.1448, 0.2926], ["H", "2i", 0.4794, 0.9909, 0.6499], ["H", "2i", 0.5083, 0.8644, 0.923]], "relaxed_in": "r²SCAN+rVV10", "starting_structure": "a measured one from the Crystallography Open Database"}, "ground_state": {"method": "r²SCAN+rVV10", "program": "dft", "energy_above_hull_meV_per_atom": 299, "magnetic_order": "ferrimagnetic", "kind_of_order_is_decided_in_this_method": false}, "notes_on_the_results": {"notes": ["The anisotropy is not settled, since the spins' response to spin–orbit coupling comes out unstable. An unstable response may be the method's fault, or the calculated collinear order may be no minimum.", "The remaining notes are on the crystal's structure and ground state.", "The magnetic order is undecided, since the lowest states are too close to rank with confidence.", "The ground state's Fermi level lies about 0.7 eV above a gap of about 0.7 eV, with 8 electrons between them for every 78 atoms, and about 0.3 eV below a gap of about 1.1 eV, with 2 holes between them for every 78 atoms."]}, "run_times": {"this_calculation": ["r²SCAN single point with force-theorem magnetic anisotropy, stopped by an error, 2 runs (78 atoms, 60 k-points, spin-polarised): 26 to 27 min each on 16 vCPUs (AMD EPYC).", "r²SCAN single point with force-theorem magnetic anisotropy, stopped by an error (78 atoms, 60 k-points, spin-polarised): 20 min on 32 vCPUs (AMD EPYC).", "Together these used 25 vCPU-hours."]}}